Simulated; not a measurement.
{"formula": "LaNiIr", "space_group": "P-6m2", "property": "Bader charges", "method": {"name": "r²SCAN, with Bader's analysis of the density", "program": "our DFT code", "known_error": "In our tests on over 100 crystals, our DFT code's and VASP's mean charges of an element differed by 0.01 e in the median, and by about 0.3 e at most, in perchlorates, where our DFT code's match a calculation with all the electrons."}, "notes": ["A Bader charge is not an oxidation state: in a salt it's usually smaller, and in an alloy it also counts how the atoms share the space.", "Our own script averages the atoms' charges, and gives any maximum of the density on a bond between two like atoms of a non-metal or metalloid to those atoms.", "Electrons between the atoms, as in an electride, count as an atom's unless the density has a maximum there.", "The values leave out spin–orbit coupling."], "values": {"mean_charges_e": {"La": 1.59, "Ni": -0.35, "Ir": -1.24}, "mean_basin_volumes_Å3": {"La": 20.6, "Ni": 15.8, "Ir": 24.8}}, "structure": {"cell": {"a": 4.147, "c": 4.116}, "sites": [["La", "1a", 0, 0, 0], ["Ni", "1d", "1/3", "2/3", 0.5], ["Ir", "1f", "2/3", "1/3", 0.5]], "relaxed_in": "r²SCAN", "starting_structure": "a calculated one from the Alexandria database"}, "ground_state": {"method": "r²SCAN", "program": "our DFT code", "energy_above_hull_meV_per_atom": 33, "magnetic_order": "none"}, "notes_on_the_results": {"notes": ["The remaining notes are on the crystal's structure and ground state.", "Another structure of this formula, one from Alexandria in space group Imma, lies 27 meV per atom below the crystal.", "Spin–orbit coupling takes the ground state's density of states at the Fermi level from 0.33 to 0.25 per eV per atom."]}, "run_times": {"this_property": ["Our DFT code, r²SCAN single point with Bader charges (3 atoms, 16×16×16 k-mesh): 28 s on 4 vCPUs (Intel Xeon)."]}}